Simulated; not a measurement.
{"formula": "Mg3ZnTe4", "space_group": "P-43m", "property": "phonon spectrum", "method": {"name": "harmonic phonons by finite displacements in r²SCAN+rVV10", "program": "The DFT code for the forces and phonopy 4.13 for the interpolation, with our own scripts for the force constants and sums", "known_error": "In our tests of r²SCAN on insulators without moments, the highest optical frequency at Γ, without any longitudinal shift, was typically 1.3% from the measured one (91 crystals) and the entropy at 298 K 1.2% (62), with nine in ten within about 6 and 4%, but one soft polar mode was 30% too low."}, "notes": ["The force constants are from frozen waves at 5 distinct wavevectors, on a superlattice that is at least 17 Å across.", "The LO–TO splitting is from Born charges and ε∞ found by perturbation theory with r²SCAN.", "The optical frequencies at Γ are without the shift of the longitudinal modes.", "The sums over the modes are given whether or not the crystal survives to each temperature, and leave out anharmonicity and thermal expansion.", "An instability between the calculated wavevectors could be missed, as could a weak one to a uniform strain.", "The Debye temperature is that of a Debye spectrum with the same mean frequency, and can lie far from the usual one, which rests on the sound waves.", "The dispersion's lines are in the reciprocal axes of the conventional cell, and run from Γ up to the wave that doubles the primitive cell. A point with * is interpolated, which is least sure for the lowest branches, and can make a real mode imaginary. At ζ = 0 the longitudinal modes have their shift for that direction.", "The values leave out spin–orbit coupling.", "The remaining notes are on the crystal's structure and ground state.", "The gap in r²SCAN+rVV10 is typically 20 to 30% too narrow, by our tests.", "With spin–orbit coupling a gap in r²SCAN+rVV10 is usually too narrow, so it needn't be nearer the real one than the gap without."], "values": {"has_imaginary_modes": false, "highest_frequency_cm-1": 296, "optical_frequencies_at_gamma_cm-1": [55, 55, 55, 56, 56, 56, 127, 127, 130, 162, 162, 162, 242, 242, 242, 243, 243, 243, 279, 279, 279], "highest_longitudinal_frequency_at_gamma_cm-1": 296, "frequencies_at_zone_boundary_cm-1": {"R": [38, 38, 38, 41, 41, 41, 42, 42, 124, 124, 124, 126, 163, 163, 163, 241, 241, 247, 247, 247, 269, 269, 269, 277], "X": [42, 42, 50, 50, 66, 73, 75, 75, 85, 91, 118, 121, 159, 159, 173, 239, 239, 243, 248, 248, 257, 257, 263, 295], "M": [44, 44, 46, 50, 62, 74, 74, 74, 105, 105, 108, 110, 161, 161, 171, 238, 245, 246, 248, 248, 252, 265, 265, 272]}, "dispersion_cm-1": {"(ζ, 0, 0)": {"ζ = 0": [0, 0, 0, 55, 55, 56, 56, 56, 56, 127, 127, 130, 162, 162, 168, 242, 242, 242, 243, 243, 263, 279, 279, 296], "ζ = 1/8*": [13, 13, 24, 56, 56, 57, 58, 59, 59, 125, 126, 128, 161, 161, 169, 242, 242, 242, 242, 242, 263, 276, 276, 296], "ζ = 1/4*": [25, 25, 47, 55, 55, 62, 64, 65, 65, 117, 123, 125, 160, 160, 171, 241, 241, 242, 243, 243, 263, 270, 270, 295], "ζ = 3/8*": [36, 36, 53, 53, 63, 70, 71, 72, 72, 104, 119, 122, 159, 159, 172, 240, 240, 243, 246, 246, 262, 262, 263, 295], "ζ = 1/2": [42, 42, 50, 50, 66, 73, 75, 75, 85, 91, 118, 121, 159, 159, 173, 239, 239, 243, 248, 248, 257, 257, 263, 295]}, "(ζ, ζ, 0)": {"ζ = 0": [0, 0, 0, 55, 55, 56, 56, 56, 56, 127, 127, 130, 162, 162, 168, 242, 242, 242, 243, 243, 263, 279, 279, 296], "ζ = 1/8*": [13, 21, 35, 55, 57, 58, 59, 59, 64, 124, 124, 126, 161, 161, 169, 242, 242, 242, 242, 243, 261, 274, 276, 294], "ζ = 1/4*": [25, 41, 54, 58, 60, 62, 65, 69, 77, 114, 115, 122, 161, 161, 169, 241, 243, 243, 244, 246, 258, 266, 270, 287], "ζ = 3/8*": [37, 51, 52, 55, 57, 67, 71, 79, 90, 107, 110, 117, 161, 162, 170, 240, 244, 244, 247, 250, 254, 263, 265, 277], "ζ = 1/2": [44, 44, 46, 50, 62, 74, 74, 74, 105, 105, 108, 110, 161, 161, 171, 238, 245, 246, 248, 248, 252, 265, 265, 272]}, "(ζ, ζ, ζ)": {"ζ = 0": [0, 0, 0, 55, 55, 56, 56, 56, 56, 127, 127, 130, 162, 162, 168, 242, 242, 242, 243, 243, 263, 279, 279, 296], "ζ = 1/8*": [17, 17, 46, 55, 55, 56, 63, 65, 65, 123, 123, 124, 161, 161, 169, 242, 242, 242, 243, 243, 260, 274, 274, 292], "ζ = 1/4": [32, 32, 52, 52, 52, 66, 73, 73, 87, 115, 115, 118, 161, 161, 170, 241, 241, 243, 246, 246, 260, 266, 266, 284], "ζ = 3/8*": [38, 38, 45, 45, 45, 51, 56, 56, 113, 120, 120, 122, 162, 162, 167, 241, 241, 245, 248, 248, 265, 265, 266, 277], "ζ = 1/2": [38, 38, 38, 41, 41, 41, 42, 42, 124, 124, 124, 126, 163, 163, 163, 241, 241, 247, 247, 247, 269, 269, 269, 277]}}, "density_of_states": {"bin_width_cm-1": 20, "percent_of_modes": [0, 4, 18, 12, 2, 10, 3, 1, 12, 0, 0, 2, 22, 11, 3]}, "mean_frequency_cm-1": 152, "mean_frequency_by_element_cm-1": {"Mg": 231, "Zn": 130, "Te": 99}, "debye_temperature_of_the_mean_frequency_K": 292, "widest_gap_cm-1": 65, "branch_groups": [{"branches": 12, "range_cm-1": [0, 130], "kinetic_energy_percent": {"Te": 82}}, {"branches": 3, "range_cm-1": [159, 173], "kinetic_energy_percent": {"Zn": 64, "Te": 35}}, {"branches": 9, "range_cm-1": [238, 296], "kinetic_energy_percent": {"Mg": 87, "Te": 12}}], "zero_point_energy_meV_per_atom": 28.3, "vibrational_free_energy_meV_per_atom": {"50 K": 27, "100 K": 21, "200 K": -3, "298 K": -38, "600 K": -188, "1000 K": -447}, "vibrational_entropy_J_per_K_mol_atoms": {"50 K": 6.8, "100 K": 15.9, "200 K": 29.5, "298 K": 38.7, "600 K": 55.6, "1000 K": 68.2}, "isochoric_heat_capacity_J_per_K_mol_atoms": {"50 K": 9.7, "100 K": 16.7, "200 K": 22.1, "298 K": 23.5, "600 K": 24.6, "1000 K": 24.8}, "isochoric_specific_heat_at_298_K_J_per_g_K": 0.29, "mean_on_site_force_constant_N_per_m": {"Mg": 83, "Zn": 76, "Te": 101}, "rms_displacement_along_one_axis_at_298_K_Å": {"Mg": 0.139, "Zn": 0.139, "Te": 0.125}, "rms_displacement_along_one_axis_at_0_K_Å": {"Mg": 0.063, "Zn": 0.052, "Te": 0.043}}, "structure": {"cell": {"a": 6.352}, "sites": [["Mg", "3c", 0, 0.5, 0.5], ["Zn", "1a", 0, 0, 0], ["Te", "4e", 0.2421, 0.2421, 0.2421]], "relaxed_in": "r²SCAN+rVV10", "starting_structure": "a calculated one from the Alexandria database"}, "ground_state": {"method": "r²SCAN+rVV10", "program": "dft", "energy_above_hull_meV_per_atom": 15, "magnetic_order": "none"}, "notes_on_the_results": {"notes": ["The zone's boundary is listed only where a wave doubles the cell. The softest mode there has 69% of its kinetic energy on Te and 26% on Zn. Zn moves furthest."]}, "run_times": {"this_property": ["r²SCAN+rVV10 single point (8 atoms, 128 k-points): 15 s on 4 vCPUs (AMD EPYC).", "r²SCAN+rVV10 single point, 20 runs: from 10 s (8 atoms, 128 k-points) to 49 s (32 atoms, 32 k-points) on 16 vCPUs (AMD EPYC), summing to 8.0 min.", "r²SCAN DFPT permittivity and Born charges with their ground state (8 atoms, 54 k-points, further k-points of its own for the field's response): 31 s on 4 vCPUs (AMD EPYC).", "phonopy, phonon spectrum and thermal properties from given force constants (8 atoms): 2 s on 4 vCPUs (AMD EPYC).", "phonopy, phonon density of states from given force constants (8 atoms): 2 s on 4 vCPUs (AMD EPYC).", "phonopy, phonon dispersion from given force constants (8 atoms): 2 s on 4 vCPUs (AMD EPYC).", "Together these used 2.2 vCPU-hours."]}}